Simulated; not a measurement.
{"formula": "Sr2RuNbO6", "space_group": "P4/mmm", "property": "magnetic ordering temperature, exchange couplings and magnons", "method": {"name": "r²SCAN linear response, with a classical Monte Carlo", "program": "The DFT code and UppASD 6.0.2"}, "notes": ["These values belong to the calculated collinear order, which may well not be the real one, and another order would have others.", "The spins are turned slightly, with all the electrons free to relax, and the energy is mapped on E = −Σ J e·e over pairs of unit vectors, so a positive J favours parallel spins.", "The model leaves out anisotropy, which can hold a collinear order against a small gain.", "The Curie–Weiss temperature is much rougher than an ordering temperature, and can have the wrong sign where couplings compete.", "A coupling's neighbours are the number of such pairs that an atom of its first site has, on average.", "An element's sites are numbered as they come in the structure.", "The remaining notes are on the crystal's structure and ground state.", "Without a U, r²SCAN can turn an insulating oxide or halide with moments into a metal.", "r²SCAN can give a metal moments that are too large, or that the real one lacks, and can choose the wrong order."], "caution": "Some of these results are doubtful; see the notes after them.", "values": {"curie_temperature_K": null, "mean_field_temperature_K": 680, "curie_weiss_temperature_K": 677, "model_keeps_the_order": false, "magnon_bandwidth_meV": null, "mean_spins_with_what_they_induce_μB": {"Ru": 1.15}, "chief_couplings": [{"pair": "Ru–Ru", "distance_Å": 4.0, "neighbours": 4, "J_meV": 55.9}, {"pair": "Ru–Ru", "distance_Å": 5.66, "neighbours": 4, "J_meV": -13.8}, {"pair": "Ru–Ru", "distance_Å": 8.0, "neighbours": 4, "J_meV": 2.8}, {"pair": "Ru–Ru", "distance_Å": 8.89, "neighbours": 8, "J_meV": -0.08}]}, "structure": {"cell": {"a": 4.001, "c": 7.935}, "sites": [["Sr", "2g", 0, 0, 0.227], ["Ru", "1c", 0.5, 0.5, 0], ["Nb", "1d", 0.5, 0.5, 0.5], ["O", "2e", 0, 0.5, 0.5], ["O", "2f", 0, 0.5, 0], ["O", "2h", 0.5, 0.5, 0.2549]], "relaxed_in": "r²SCAN", "starting_structure": "a calculated one from the Alexandria database"}, "ground_state": {"method": "r²SCAN", "program": "dft", "energy_above_hull_meV_per_atom": 44, "magnetic_order": "ferromagnetic", "kind_of_order_is_decided_in_this_method": false}, "notes_on_the_results": {"notes": ["An oxide or a halide without a gap is often a false metal, whose couplings can be far from the real crystal's.", "In this calculation it is a metal. The moment on O2 (0.15 μB) counts as induced, and not as a spin. Induced moments are by Hirshfeld's partitioning.", "All of one atom's couplings add up to: Ru +175 meV. The model fades them out between 12 and 24 Å, and each sum is of the faded ones, though the chief couplings are given whole.", "Cooled in UppASD, the model ends in another collinear order, 0.31 meV per spin below this order. That gain is 0.4% of the cooled state's energy. In that state the Ru–Ru pairs at 8.89 Å that are parallel in this order have a mean cosine of −1.00, and the Ru–Ru pairs at 9.75 Å that are parallel in this order have a mean cosine of −1.00.", "In a classical Monte Carlo (UppASD) the cooled state orders at 258 K, against 680 K in mean field. Since that state isn't the collinear order that was calculated, only the mean-field figure, which is nearly the same for both, is given as a value. In one direction its order has next to no stiffness, since its layers or chains are hardly coupled or since couplings cancel, and a lone layer or chain of such spins never quite orders. So the Monte Carlo's figure is only an estimate: the temperature at which the order spreads across the finite sample that was simulated, or across one of its layers. Whether and where the real crystal orders would depend on its anisotropy and on quantum fluctuations, which are left out.", "The response is on a k-mesh of 864 points, with a smearing of 0.1 eV.", "A metal's distant couplings converge slowly. In our test on 142 metals of up to 16 atoms, by the force theorem, a k-mesh 1.5 times as fine, with the couplings faded out by 36 Å, changed the mean-field temperature by a median 1%. It changed those stiffnesses and magnon speeds that we would give as values by a median 3%, and one in ten by over 14%, and it reversed the order's stability against small turns in 9 of the metals.", "The remaining notes are on the crystal's structure and ground state.", "The magnetic order is undecided, since the lowest states are too close to rank with confidence.", "The ground state leaves out spin–orbit coupling, which is strong on Ru, and can change or remove the moments, and with them the order and any gap."]}, "run_times": {"this_property": ["r²SCAN single point (10 atoms, 128 k-points, spin-polarised, light settings): 18 s on 4 vCPUs (Intel Xeon).", "r²SCAN single point with exchange couplings (10 atoms, 864 k-points, spin-polarised): 7.7 min on 4 vCPUs (Intel Xeon).", "UppASD, classical Heisenberg Monte Carlo temperature scan with the model's ground state (1 spin and 225 couplings per cell, supercells of some thousands of spins): 5.1 min on 2 vCPUs (AMD EPYC).", "Together these used 42 vCPU-minutes."]}}